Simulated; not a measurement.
{"formula": "Cr3(PO4)4", "space_group": "Cccm", "property": "magnetic ground state among collinear orders", "method": {"name": "r²SCAN+U+rVV10 (U = 1 eV on Cr)", "program": "dft", "known_error": "On oxides and halides with a U in our tests, it told rightly whether a magnet has a net moment or is an antiferromagnet in 158 of 184, missed measured ordered moments by 0.3 μB on average, and gave an order to 10 of 11 that really have none. Its competing phases and elements may have used any of our builds. Put on one zero, their energies agreed within 0.13 meV per atom in nine of ten, but about one magnetic run in fifty ended in another state."}, "notes": ["The moments are spins alone, and a site's is that within a sphere whose radius is about 0.4 of its atom's shortest bond.", "A label such as Cr1 counts that element's sites, in the structure's order.", "The polarisation is averaged over about 0.1 eV."], "caution": "Some of these results are doubtful; see the notes after them.", "structure": {"cell": {"a": 6.266, "b": 18.852, "c": 10.541}, "sites": [["Cr", "4e", 0.25, 0.25, 0], ["Cr", "8h", 0, 0.1537, 0.25], ["P", "8h", 0, 0.2987, 0.25], ["P", "8l", 0.1643, 0.0863, 0], ["O", "8l", 0.1886, 0.3486, 0], ["O", "8l", 0.234, 0.4848, 0], ["O", "16m", 0.0137, 0.0937, 0.1173], ["O", "16m", 0.0358, 0.2415, 0.1406], ["O", "16m", 0.1942, 0.3431, 0.2746]], "relaxed_in": "r²SCAN+U+rVV10 (U = 1 eV on Cr)", "starting_structure": "a calculated one from the Alexandria database"}, "values": {"magnetic_order": "ferromagnetic", "kind_of_order_is_decided_in_this_method": false, "net_moment_μB_per_formula_unit": 6.0, "magnetisation_T": 0.22, "site_moments_μB": {"Cr1": 2.28, "Cr2": 1.84, "O2": -0.26, "O3": -0.14}, "spin_polarisation_at_fermi_level_percent": 100, "whole_band_gap_of_the_insulating_spin_eV": 3.47, "list_of_orders": [{"order": "parallel spins", "energy_meV_per_magnetic_atom": 0}, {"order": "spins opposed in none of the Cr1–Cr2 pairs at 3.56 Å, none of the Cr2–Cr2 pairs at 4.79 Å and all at 5.80 Å", "energy_meV_per_magnetic_atom": 4.5}, {"order": "spins opposed in 1/4 of the Cr1–Cr2 pairs at 3.56 Å, half of the Cr2–Cr2 pairs at 4.79 Å and none at 5.80 Å", "energy_meV_per_magnetic_atom": 13.6}, {"order": "spins opposed in all of the Cr1–Cr2 pairs at 3.56 Å, none of the Cr2–Cr2 pairs at 4.79 Å and none at 5.80 Å", "energy_meV_per_magnetic_atom": 40}]}, "ground_state": {"method": "r²SCAN+U+rVV10", "program": "dft", "energy_above_hull_meV_per_atom": 141}, "notes_on_the_results": {"notes": ["By their coarse meshes of k-points, the list's energies can be several meV off.", "The crystal's relaxation began in space group C2/c with 46 atoms in the primitive cell, and ended within 0.03 Å of the higher symmetry of space group Cccm.", "The magnetic order is undecided, since the lowest states are too close to rank with confidence. One of them has opposed spins and no net moment, and the values are for another.", "This is the lowest state found from 31 collinear starts. The list's distances and energies, per Cr, are from rougher runs with fewer k-points, on the structure relaxed from parallel spins. The list leaves out further states, from +16.5 up.", "The electrons with a U may settle in several states, and this is the lowest that a search found in this cell.", "The ground state's Fermi level lies about 0.9 eV below a gap of about 1.7 eV, with 6 holes between them for every 46 atoms. It is a half-metal, with its gap in the minority spin.", "The crystal comes out as a metal with its U, which suits insulators: a U favours moments, and an order of charges or orbitals that would open a gap can be missed."]}}